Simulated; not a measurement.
{"formula": "K2SnSeS", "space_group": "P2_1/m", "property": "orbital make-up of the electronic states", "method": {"name": "r²SCAN+rVV10, with Löwdin's projections of the states", "program": "our DFT code", "known_error": "In our tests on 61 crystals, our DFT code and VASP agreed within 0.05 eV on a centre and 1 point on a share nine times in ten, but another choice of orbitals often changes a share by 10 to 60% of itself, and typically moves a centre by 0.1 eV, or by 0.3 for an early metal's d and 0.7 for a metal's p."}, "notes": ["Our DFT code projects the states on free atoms' orbitals, made orthogonal by Löwdin's method, and our own script averages over energy, so counts and shares are approximate.", "A shell's centre is the mean energy of the middle 80% of its filled states, over all its element's atoms, and its marks are the means around their 10% and 90% points. Its count includes its share of the bonds, so a formally empty shell has one too.", "Energies are from the valence-band top, and states are counted down to −17 eV. A shell may have gaps between its marks, so its centre is a mean and needn't be a level. Weight in a distant band can pull a mark far out, and the centre too.", "The shares of the highest filled and the lowest empty state are means over any states that are degenerate with them. Those within 0.3 eV can differ, since a flatter band nearby can outweigh that state.", "The rest of the states lies in shells that aren't named, such as most elements' outer s, or in no orbital, as between the atoms. Most metals' empty p shells aren't projected on, so their neighbours' counts and shares take in part of that weight.", "These states are calculated without spin–orbit coupling, which would split Se 4p and Sn 5p.", "The remaining notes are on the crystal's structure and ground state.", "The gap in r²SCAN+rVV10 is typically 20 to 30% too narrow, by our tests."], "values": {"filled_shells": {"K 3p": {"electrons_per_atom": 6.0, "centre_eV": -13.63, "lower_mark_eV": -14.1, "upper_mark_eV": -13.2}, "Sn 5s": {"electrons_per_atom": 1.6, "centre_eV": -5.94, "lower_mark_eV": -10.3, "upper_mark_eV": -0.8}, "Sn 5p": {"electrons_per_atom": 2.2, "centre_eV": null, "lower_mark_eV": null, "upper_mark_eV": -0.5}, "Se 4p": {"electrons_per_atom": 4.7, "centre_eV": -1.91, "lower_mark_eV": -4.3, "upper_mark_eV": -0.6}, "S 3p": {"electrons_per_atom": 5.1, "centre_eV": -1.53, "lower_mark_eV": -3.5, "upper_mark_eV": -0.5}}, "shares_within_0.3_eV_of_the_valence_band_top_percent": {"Se 4p": 41, "S 3p": 24, "Sn 5p": 17, "Sn 5s": 12, "the rest": 6}, "shares_within_0.3_eV_of_the_conduction_band_bottom_percent": {"Sn 5p": 40, "Se 4p": 14, "Sn 5s": 14, "S 3p": 7, "the rest": 25}, "shares_of_the_highest_filled_state_percent": {"Se 4p": 44, "S 3p": 22, "Sn 5s": 16, "Sn 5p": 14, "the rest": 4}, "shares_of_the_lowest_empty_state_percent": {"Sn 5p": 38, "Sn 5s": 16, "Se 4p": 14, "S 3p": 5, "the rest": 27}}, "structure": {"cell": {"a": 7.021, "b": 4.147, "c": 11.632, "beta": 103.78}, "sites": [["K", "2e", 0.1871, 0.25, 0.378], ["K", "2e", 0.7781, 0.25, 0.9998], ["Sn", "2e", 0.3385, 0.25, 0.7651], ["Se", "2e", 0.6987, 0.25, 0.3892], ["S", "2e", 0.015, 0.25, 0.8134]], "relaxed_in": "r²SCAN+rVV10", "starting_structure": "a calculated one from the Alexandria database"}, "ground_state": {"method": "r²SCAN+rVV10", "program": "our DFT code", "energy_above_hull_meV_per_atom": 86, "magnetic_order": "none"}, "notes_on_the_results": {"notes": ["Part of Sn 5p lies far down, among the s bands, which pull its lower mark down to −10.7 eV, and can pull its centre too, which comes out at −2.92 eV, so neither is given as a value.", "The highest energy at which K 3p holds most of the states is −13.23 eV, and the next band begins 0.45 eV above that."]}, "run_times": {"this_property": ["Our DFT code, r²SCAN+rVV10 single point with density of states (10 atoms, 72 k-points, 560-point k-mesh for the density of states): 57 s on 16 vCPUs (Intel Xeon)."]}}